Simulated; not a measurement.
{"formula": "Sr6Mn3FeO14", "space_group": "Amm2", "property": "Bader charges", "method": {"name": "r²SCAN+U (U = 1.7 eV on Mn and 2.5 eV on Fe), with Bader's analysis of the density", "program": "our DFT code", "known_error": "In our tests on over 100 crystals, our DFT code's and VASP's mean charges of an element differed by 0.01 e in the median, and by about 0.3 e at most, in perchlorates, where our DFT code's match a calculation with all the electrons."}, "notes": ["Sites are numbered by element in the order of the structure's list, and are given only where an element's atoms differ by 0.05 e or more.", "A Bader charge is not an oxidation state: in a salt it's usually smaller, and in an alloy it also counts how the atoms share the space.", "Our own script averages the atoms' charges, and gives any maximum of the density on a bond between two like atoms of a non-metal or metalloid to those atoms.", "Electrons between the atoms, as in an electride, count as an atom's unless the density has a maximum there.", "The remaining notes are on the crystal's structure and ground state.", "r²SCAN+U can choose the wrong magnetic order, or give one to a crystal that really has none."], "caution": "The crystal's structure or ground state is in some doubt; see the notes after the results.", "structure": {"cell": {"a": 5.408, "b": 5.408, "c": 20.034}, "sites": [["Sr", "2a", 0, 0, -0.0003], ["Sr", "2a", 0, 0, 0.1824], ["Sr", "2a", 0, 0, 0.3662], ["Sr", "2b", 0.5, 0, 0.5], ["Sr", "2b", 0.5, 0, 0.6823], ["Sr", "2b", 0.5, 0, 0.8657], ["Mn", "2a", 0, 0, 0.5858], ["Mn", "2a", 0, 0, 0.7791], ["Mn", "2b", 0.5, 0, 0.28], ["Fe", "2b", 0.5, 0, 0.0866], ["O", "2a", 0, 0, 0.4907], ["O", "2a", 0, 0, 0.6835], ["O", "2a", 0, 0, 0.8741], ["O", "2b", 0.5, 0, 0.1825], ["O", "2b", 0.5, 0, 0.3746], ["O", "2b", 0.5, 0, 0.9903], ["O", "8f", 0.2484, 0.2483, 0.5871], ["O", "8f", 0.2504, 0.2497, 0.2784]], "relaxed_in": "r²SCAN+U (U = 1.7 eV on Mn and 2.5 eV on Fe)", "starting_structure": "a calculated one from the Materials Project"}, "values": {"mean_charges_e": {"Sr": 1.6, "Mn": 1.99, "Fe": 1.96, "O": -1.25}, "charges_of_unlike_sites_e": {"O1": -1.32, "O2": -1.24, "O3": -1.32, "O4": -1.22, "O5": -1.3, "O6": -1.29, "O7": -1.23, "O8": -1.23}, "mean_basin_volumes_Å3": {"Sr": 15.5, "Mn": 6.6, "Fe": 6.6, "O": 12.4}}, "ground_state": {"method": "r²SCAN+U", "program": "our DFT code", "energy_above_hull_meV_per_atom": 14, "magnetic_order": "ferrimagnetic", "kind_of_order_is_decided_in_this_method": false}, "notes_on_the_results": {"notes": ["The remaining notes are on the crystal's structure and ground state.", "The magnetic order is undecided, since the lowest states are too close to rank with confidence.", "The crystal comes out as a metal with its U, which suits insulators: a U favours moments, and an order of charges or orbitals that would open a gap can be missed."]}, "run_times": {"this_property": ["Our DFT code, r²SCAN+U single point with Bader charges (24 atoms, 320 k-points, spin-polarised): 84 s on 16 vCPUs (AMD EPYC)."]}}